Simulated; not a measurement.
{"formula": "La2Mg15Zn2", "space_group": "R-3m", "property": "Bader charges", "method": {"name": "r²SCAN, with Bader's analysis of the density", "program": "our DFT code", "known_error": "In our tests on over 100 crystals, our DFT code's and VASP's mean charges of an element differed by 0.01 e in the median, and by about 0.3 e at most, in perchlorates, where our DFT code's match a calculation with all the electrons."}, "notes": ["Sites are numbered by element in the order of the structure's list, and are given only where an element's atoms differ by 0.05 e or more.", "A Bader charge is not an oxidation state: in a salt it's usually smaller, and in an alloy it also counts how the atoms share the space.", "Our own script averages the atoms' charges, and gives any maximum of the density on a bond between two like atoms of a non-metal or metalloid to those atoms.", "Electrons between the atoms, as in an electride, count as an atom's unless the density has a maximum there."], "structure": {"cell": {"a": 10.168, "c": 15.075}, "sites": [["La", "6c", 0, 0, 0.3257], ["Mg", "9d", 0.5, 0, 0.5], ["Mg", "18f", 0.2942, 0, 0], ["Mg", "18h", 0.1654, 0.8346, 0.4862], ["Zn", "6c", 0, 0, 0.0925]], "relaxed_in": "r²SCAN", "starting_structure": "a calculated one from the Alexandria database"}, "values": {"mean_charges_e": {"La": 1.15, "Mg": 0.91, "Zn": -1.37}, "charges_of_unlike_sites_e": {"Mg1": 1.08, "Mg2": 0.88, "Mg3": 0.87}, "mean_basin_volumes_Å3": {"La": 30.2, "Mg": 13.2, "Zn": 32.6}, "electrons_outside_the_atoms_per_formula_unit": 13.28}, "ground_state": {"method": "r²SCAN", "program": "our DFT code", "energy_above_hull_meV_per_atom": 55, "magnetic_order": "none"}, "notes_on_the_results": {"notes": ["The density has maxima away from the nuclei, whose 13.28 electrons per formula unit belong to no atom.", "The basins leave out 28% of the cell, where the density is under 0.001 electrons per bohr³ or belongs to no atom."]}, "run_times": {"this_property": ["Our DFT code, r²SCAN single point with Bader charges (19 atoms, 200 k-points): 65 s on 16 vCPUs (Intel Xeon)."]}}